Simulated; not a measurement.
{"formula": "YCoRh2B", "space_group": "P4/mmm", "property": "orbital make-up of the electronic states", "method": {"name": "r²SCAN, with Löwdin's projections of the states", "program": "our DFT code", "known_error": "In our tests on 61 crystals, our DFT code and VASP agreed within 0.05 eV on a centre and 1 point on a share nine times in ten, but another choice of orbitals often changes a share by 10 to 60% of itself, and typically moves a centre by 0.1 eV, or by 0.3 for an early metal's d and 0.7 for a metal's p."}, "notes": ["Our DFT code projects the states on free atoms' orbitals, made orthogonal by Löwdin's method, and our own script averages over energy, so counts and shares are approximate.", "A shell's centre is the mean energy of the middle 80% of its filled states, over all its element's atoms, and its marks are the means around their 10% and 90% points. Its count includes its share of the bonds, so a formally empty shell has one too.", "Energies are from the Fermi level, and states are counted down to −12 eV, or −17 for Y 4d and B 2p. A shell may have gaps between its marks, so its centre is a mean and needn't be a level. Weight in a distant band can pull a mark far out, and the centre too.", "Densities of states are of both spins, and are converged to about 5%, except beside narrow peaks and in dips. Those at the Fermi level are averaged over about 0.1 eV, so beside a steep edge they take in its tail.", "The rest of the states lies in shells that aren't named, such as most elements' outer s, or in no orbital, as between the atoms. Most metals' empty p shells aren't projected on, so their neighbours' counts and shares take in part of that weight.", "The d shell of Y is wide enough to take in part of the neighbours' states, so its weight in the filled states and at the Fermi level can be too high.", "The remaining notes are on the crystal's structure and ground state.", "r²SCAN puts the magnetic metals Cr, Fe and Co too low in energy beside many of their compounds, so one that has been made can seem unstable, most of all where that element is among its competing phases.", "r²SCAN can give a metal moments that are too large, or that the real one lacks, and can choose the wrong order."], "structure": {"cell": {"a": 4.178, "c": 3.994}, "sites": [["Y", "1a", 0, 0, 0], ["Co", "1c", 0.5, 0.5, 0], ["Rh", "2e", 0, 0.5, 0.5], ["B", "1d", 0.5, 0.5, 0.5]], "relaxed_in": "r²SCAN", "starting_structure": "a calculated one from the Alexandria database"}, "values": {"filled_shells": {"Y 4d": {"electrons_per_atom": 2.0, "centre_eV": -2.9, "lower_mark_eV": -5.3, "upper_mark_eV": -1.0}, "Co 3d": {"electrons_per_atom": 7.8, "centre_eV": -2.06, "lower_mark_eV": -4.0, "upper_mark_eV": -0.8}, "Rh 4d": {"electrons_per_atom": 8.3, "centre_eV": -2.97, "lower_mark_eV": -5.2, "upper_mark_eV": -1.3}, "B 2p": {"electrons_per_atom": 2.5, "centre_eV": -4.5, "lower_mark_eV": -6.2, "upper_mark_eV": -1.7}}, "states_at_the_fermi_level_per_eV_per_atom": 0.31, "mean_states_per_eV_per_atom_in_ranges_from_the_fermi_level": {"−1.5 to 0 eV": 0.77, "−0.3 to 0 eV": 0.32, "0 to 0.3 eV": 0.27, "0 to 1.5 eV": 0.48}, "shares_at_the_fermi_level_percent": {"Rh 4d": 46, "Co 3d": 40, "Y 4d": 3, "B 2p": 3, "the rest": 7}, "states_at_the_fermi_level_per_eV_per_atom_of_its_element": {"Y 4d": 0.051, "Co 3d": 0.63, "Rh 4d": 0.36, "B 2p": 0.051}}, "ground_state": {"method": "r²SCAN", "program": "our DFT code", "energy_above_hull_meV_per_atom": 44, "magnetic_order": "ferromagnetic"}, "notes_on_the_results": {"notes": ["Within 1.5 eV of the Fermi level the density of states, per eV and atom and averaged over about 0.1 eV, is highest (1.38) at −1.10 eV. Within 1.5 eV of the Fermi level it is lowest (0.25) at +0.85 eV."]}, "run_times": {"this_property": ["Our DFT code, r²SCAN single point with density of states (5 atoms, 9×9×9 k-mesh, 4,352-point k-mesh for the density of states, spin-polarised): 21 s on 16 vCPUs (AMD EPYC)."]}}